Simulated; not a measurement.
{"formula": "SrPtZn", "space_group": "Pnma", "property": "plasma frequency and Fermi velocity", "method": {"name": "r²SCAN", "program": "The DFT code and BoltzTraP2 26.3.1", "known_error": "In our tests on 28 metals, its plasma frequencies missed the measured ones by 13% in the median and were mostly too high, most of all in the magnets Fe and FeSn, at 1.7 and 2.6 times the measured."}, "notes": ["BoltzTraP2 interpolated the bands from 360 irreducible k-points. The sums over the Fermi surface are at 300 K, without spin–orbit coupling. The plasma frequency is Drude's, unscreened. All electrons are taken to have one mean free path λ, which isn't calculated. Correlations that make electrons heavier are left out."], "values": {"plasma_frequency_eV": 4.13, "rms_fermi_velocity_1e5_m_per_s": 6.86, "resistivity_times_mean_free_path_1e-16_ohm_m2": 20.6, "lowest_plasma_frequency_eV": 3.77, "highest_plasma_frequency_eV": 4.58, "resistivity_times_mean_free_path_along_best_axis_1e-16_ohm_m2": 16.9, "resistivity_times_mean_free_path_along_worst_axis_1e-16_ohm_m2": 24.1}, "structure": {"cell": {"a": 7.448, "b": 4.502, "c": 7.785}, "sites": [["Sr", "4c", 0.0085, 0.25, 0.1935], ["Pt", "4c", 0.2978, 0.25, 0.903], ["Zn", "4c", 0.1652, 0.25, 0.5794]], "relaxed_in": "r²SCAN", "starting_structure": "a calculated one from the Materials Cloud three-dimensional crystals database, as copied in the data set Massive Atomic Diversity"}, "ground_state": {"method": "r²SCAN", "program": "dft", "energy_above_hull_meV_per_atom": 6, "magnetic_order": "none"}, "notes_on_the_results": {"notes": ["The plasma frequency is 4.58 eV along b, 3.99 along c and 3.77 along a, with a root mean square of 4.13.", "The resistivity times λ is 16.9 × 10⁻¹⁶ Ω m² along b, 22.3 along c and 24.1 along a, with a harmonic mean of 20.6.", "The remaining notes are on the crystal's structure and ground state.", "The crystal lies 6 meV per atom above another structure of this formula, one from Alexandria in space group P6_3/mmc."]}, "run_times": {"this_property": ["r²SCAN single point with band energies, 5 runs (12 atoms, 168 k-points): from 11 s (bands at 63 k-points) to 21 s (bands at 320 k-points) on 16 vCPUs (AMD EPYC), summing to 89 s.", "BoltzTraP2, band interpolation and Boltzmann transport, 3 runs (12 atoms, 6 bands): from 6 s (150 irreducible k-points) to 8 s (360 irreducible k-points) on 4 vCPUs (AMD EPYC), summing to 21 s.", "Together these used 25 vCPU-minutes."]}}